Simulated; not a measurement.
{"formula": "SrMoN3", "space_group": "P1", "property": "band gap", "method": {"name": "HSE06, without phonons or spin–orbit coupling, but for the values that name the coupling", "program": "dft", "known_error": "In our tests on 150 semiconductors to which it gave 1 to 4 eV, HSE06 missed the measured gap by 0.3 eV on average, and was up to about 1 eV too narrow in ionic ones."}, "notes": ["HSE06's band edges were sought on its k-mesh, at points where the ground state's bands lie at or near their edges, and where its own levels pointed to a narrower gap. So a place that symmetry doesn't fix is usually taken from those bands, and is only rough.", "Coordinates of k are in the reciprocal axes of the conventional cell."], "caution": "The crystal's structure or ground state is in some doubt; see the notes after the results.", "structure": {"cell": {"a": 3.665, "b": 6.319, "c": 6.616, "alpha": 109.94, "beta": 96.42, "gamma": 90.7}, "sites": [["Sr", "1a", 0, 0, 0], ["Sr", "1a", 0.0637, 0.5366, 0.4672], ["Mo", "1a", 0.4763, 0.5125, 0.984], ["Mo", "1a", 0.5392, 0.037, 0.4802], ["N", "1a", 0.0642, 0.1056, 0.4229], ["N", "1a", 0.5127, 0.337, 0.1422], ["N", "1a", 0.5221, 0.8096, 0.1673], ["N", "1a", 0.5531, 0.8701, 0.6455], ["N", "1a", 0.6517, 0.3822, 0.6819], ["N", "1a", 0.9462, 0.4907, 0.8427]], "relaxed_in": "r²SCAN", "starting_structure": "a calculated one from the Alexandria database"}, "values": {"band_gap_eV": 1.42, "gap_type": "indirect", "valence_top_at": "near k = (0.32, 0.17, 0.17)", "conduction_bottom_at": "Γ", "least_direct_gap_eV": 1.61, "least_direct_gap_at": "Γ", "band_gap_with_spin_orbit_eV": 1.41}, "ground_state": {"method": "r²SCAN", "program": "dft", "energy_above_hull_meV_per_atom": 54, "band_gap_eV": 0.83, "magnetic_order": "none"}, "notes_on_the_results": {"notes": ["The gap with spin–orbit coupling is HSE06's, less the 0.01 eV that the coupling takes from the gap in r²SCAN on this structure.", "The remaining notes are on the crystal's structure and ground state.", "Learned potentials relaxed some other structures of this formula and put them higher, and DFT didn't calculate them, so one may still be lower."]}, "run_times": {"this_property": ["HSE06 single point with band energies (10 atoms, 128 k-points, bands at 4 k-points): 30 s on 16 vCPUs (AMD EPYC).", "r²SCAN+SOC single point with band energies (10 atoms, 112 k-points, with a search for the band edges over many further k-points): 25 s on 16 vCPUs (AMD EPYC).", "Together these used 15 vCPU-minutes.", "Of these, the runs added for a study of the band edges with spin–orbit coupling (methods run: r²SCAN+SOC) used 6.7 vCPU-minutes.", "A calculation may also rest on runs that weren't added for it."]}}